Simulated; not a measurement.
{"formula": "SnP2O7", "space_group": "P2_1/c", "property": "phonon spectrum", "method": {"name": "harmonic phonons by finite displacements in r²SCAN", "program": "The DFT code for the forces and phonopy 4.13 for the dynamical matrices, with our own scripts for the force constants, their interpolation and the sums", "known_error": "In our tests of r²SCAN on insulators without moments, the highest optical frequency at Γ, without any longitudinal shift, was typically 1.3% from the measured one (91 crystals) and the entropy at 298 K 1.2% (62), with nine in ten within about 6 and 4%, but one soft polar mode was 30% too low. Those tests had phonopy's usual interpolation, and not this one, which hasn't been tested against measurement. It's least sure for the softest sound waves, which it can make too stiff or too soft, and so for the displacements, above all in layers, chains or molecules."}, "notes": ["The force constants are from frozen waves at 8 distinct wavevectors, on a superlattice that is at least 10 Å across. One further wave was calculated apart, and the interpolation doesn't use it.", "The LO–TO splitting is from Born charges and ε∞ found by perturbation theory with r²SCAN.", "The optical frequencies at Γ are without the shift of the longitudinal modes.", "The sums over the modes are given whether or not the crystal survives to each temperature, and leave out anharmonicity and thermal expansion.", "An instability between the calculated wavevectors could be missed, as could a weak one to a uniform strain.", "The Debye temperature is that of a Debye spectrum with the same mean frequency, and can lie far from the usual one, which rests on the sound waves.", "Wavevectors q are in the reciprocal axes of the conventional cell.", "The values leave out spin–orbit coupling.", "The remaining notes are on the crystal's structure and ground state.", "The gap in r²SCAN is typically 20 to 30% too narrow, by our tests."], "values": {"has_imaginary_modes": false, "highest_frequency_cm-1": 1274, "optical_frequencies_at_gamma_cm-1": [55, 59, 61, 71, 73, 92, 97, 117, 123, 131, 135, 146, 147, 165, 173, 173, 178, 180, 183, 186, 187, 190, 196, 196, 206, 211, 212, 213, 215, 218, 220, 228, 239, 248, 270, 272, 278, 295, 297, 302, 305, 312, 323, 327, 345, 354, 363, 366, 368, 371, 383, 384, 390, 390, 399, 407, 408, 416, 417, 418, 431, 451, 463, 466, 472, 474, 490, 505, 538, 562, 566, 571, 575, 590, 592, 593, 595, 596, 606, 606, 610, 626, 632, 636, 648, 712, 720, 727, 732, 970, 988, 988, 1066, 1069, 1069, 1070, 1078, 1080, 1087, 1089, 1089, 1099, 1100, 1102, 1109, 1119, 1123, 1128, 1141, 1141, 1144, 1146, 1150, 1158, 1175, 1249, 1266], "highest_longitudinal_frequency_at_gamma_cm-1": 1274, "frequencies_at_zone_boundary_cm-1": {"q = (0, 0, 1/2)": [35, 35, 41, 41, 70, 70, 85, 85, 92, 92, 114, 114, 122, 122, 147, 147, 165, 165, 175, 175, 180, 180, 184, 184, 188, 188, 201, 201, 208, 208, 226, 226, 239, 239, 241, 241, 249, 249, 270, 270, 285, 285, 300, 300, 336, 336, 344, 344, 352, 352, 357, 357, 384, 384, 390, 390, 398, 398, 400, 400, 413, 413, 428, 428, 464, 464, 470, 470, 494, 494, 540, 540, 568, 568, 571, 571, 585, 585, 597, 597, 604, 604, 609, 609, 628, 628, 643, 643, 716, 716, 730, 730, 979, 979, 1065, 1065, 1069, 1069, 1079, 1079, 1087, 1087, 1092, 1092, 1097, 1097, 1110, 1110, 1125, 1125, 1141, 1141, 1145, 1145, 1154, 1154, 1174, 1174, 1262, 1262], "q = (1/2, 1/2, 0)": [42, 42, 78, 78, 89, 89, 93, 93, 108, 108, 135, 135, 145, 145, 158, 158, 164, 164, 178, 178, 187, 187, 195, 195, 202, 202, 217, 217, 218, 218, 227, 227, 231, 231, 248, 248, 261, 261, 270, 270, 293, 293, 298, 298, 313, 313, 336, 336, 352, 352, 369, 369, 382, 382, 387, 387, 396, 396, 406, 406, 413, 413, 413, 413, 455, 455, 461, 461, 489, 489, 506, 506, 566, 566, 577, 577, 596, 596, 601, 601, 606, 606, 617, 617, 633, 633, 642, 642, 717, 717, 724, 724, 968, 968, 987, 987, 1076, 1076, 1081, 1081, 1094, 1094, 1099, 1099, 1102, 1102, 1116, 1116, 1128, 1128, 1132, 1132, 1144, 1144, 1154, 1154, 1238, 1238, 1252, 1252], "q = (1/2, 0, 0)": [53, 57, 61, 65, 76, 81, 86, 87, 92, 101, 110, 112, 118, 120, 122, 132, 158, 166, 177, 179, 180, 180, 188, 191, 192, 194, 201, 201, 206, 208, 217, 227, 231, 235, 244, 248, 257, 264, 270, 275, 283, 292, 297, 307, 333, 341, 342, 342, 344, 355, 358, 365, 377, 384, 389, 392, 398, 402, 403, 408, 411, 414, 417, 418, 456, 464, 468, 470, 494, 500, 506, 520, 564, 566, 579, 582, 584, 593, 594, 596, 598, 600, 609, 613, 632, 634, 637, 644, 715, 722, 727, 728, 991, 993, 1003, 1013, 1068, 1070, 1071, 1074, 1089, 1091, 1097, 1100, 1104, 1104, 1106, 1110, 1114, 1115, 1118, 1127, 1145, 1145, 1146, 1147, 1238, 1238, 1246, 1267], "q = (1/2, 0, 1/2)": [66, 66, 68, 68, 76, 76, 94, 94, 100, 100, 103, 103, 109, 109, 125, 125, 167, 167, 172, 172, 177, 177, 184, 184, 190, 190, 199, 199, 210, 210, 228, 228, 230, 230, 250, 250, 254, 254, 276, 276, 293, 293, 315, 315, 330, 330, 340, 340, 350, 350, 366, 366, 382, 382, 390, 390, 397, 397, 406, 406, 410, 410, 423, 423, 456, 456, 470, 470, 484, 484, 521, 521, 570, 570, 571, 571, 590, 590, 596, 596, 604, 604, 607, 607, 634, 634, 640, 640, 718, 718, 728, 728, 979, 979, 1016, 1016, 1068, 1068, 1074, 1074, 1090, 1090, 1097, 1097, 1105, 1105, 1110, 1110, 1113, 1113, 1123, 1123, 1144, 1144, 1148, 1148, 1233, 1233, 1262, 1262], "q = (0, 1/2, 1/2)": [71, 71, 92, 92, 103, 103, 112, 112, 123, 123, 128, 128, 133, 133, 149, 149, 163, 163, 178, 178, 179, 179, 196, 196, 204, 204, 212, 212, 217, 217, 223, 223, 236, 236, 252, 252, 256, 256, 269, 269, 287, 287, 294, 294, 333, 333, 335, 335, 350, 350, 362, 362, 385, 385, 387, 387, 398, 398, 399, 399, 409, 409, 414, 414, 459, 459, 460, 460, 494, 494, 497, 497, 573, 573, 577, 577, 592, 592, 597, 597, 616, 616, 618, 618, 633, 633, 636, 636, 720, 720, 720, 720, 976, 976, 977, 977, 1083, 1083, 1087, 1087, 1095, 1095, 1096, 1096, 1106, 1106, 1111, 1111, 1130, 1130, 1139, 1139, 1142, 1142, 1147, 1147, 1230, 1230, 1256, 1256], "q = (1/2, 1/2, 1/2)": [77, 77, 82, 82, 82, 82, 91, 91, 118, 118, 121, 121, 144, 144, 147, 147, 172, 172, 178, 178, 183, 183, 188, 188, 207, 207, 219, 219, 226, 226, 226, 226, 239, 239, 243, 243, 267, 267, 268, 268, 281, 281, 288, 288, 335, 335, 336, 336, 351, 351, 353, 353, 386, 386, 390, 390, 402, 402, 402, 402, 405, 405, 418, 418, 458, 458, 461, 461, 493, 493, 501, 501, 574, 574, 575, 575, 590, 590, 594, 594, 617, 617, 617, 617, 635, 635, 638, 638, 720, 720, 721, 721, 977, 977, 978, 978, 1077, 1077, 1080, 1080, 1096, 1096, 1097, 1097, 1103, 1103, 1116, 1116, 1129, 1129, 1131, 1131, 1144, 1144, 1153, 1153, 1243, 1243, 1248, 1248], "q = (0, 1/2, 0)": [78, 78, 88, 88, 96, 96, 115, 115, 125, 125, 126, 126, 133, 133, 147, 147, 167, 167, 179, 179, 185, 185, 189, 189, 206, 206, 209, 209, 216, 216, 221, 221, 234, 234, 252, 252, 262, 262, 272, 272, 281, 281, 290, 290, 334, 334, 346, 346, 356, 356, 360, 360, 377, 377, 384, 384, 392, 392, 402, 402, 412, 412, 417, 417, 454, 454, 462, 462, 487, 487, 505, 505, 572, 572, 581, 581, 592, 592, 595, 595, 613, 613, 621, 621, 632, 632, 637, 637, 718, 718, 723, 723, 970, 970, 984, 984, 1081, 1081, 1088, 1088, 1093, 1093, 1096, 1096, 1108, 1108, 1113, 1113, 1128, 1128, 1139, 1139, 1141, 1141, 1148, 1148, 1229, 1229, 1257, 1257]}, "dispersion_cm-1": {"(ζ, 0, 0)": {"ζ = 0": [0, 0, 0, 55, 59, 61, 71, 73, 92, 97, 117, 123, 131, 135, 146, 147, 165, "…", 1158, 1175, 1236, 1266, 1267], "ζ = 1/4*": [31, 33, 52, 65, 67, 72, 77, 81, 92, 95, 113, 118, 121, 130, 145, "…", 1153, 1205, 1237, 1261, 1267], "ζ = 1/2": [53, 57, 61, 65, 76, 81, 86, 87, 92, 101, 110, 112, 118, 120, 122, "…", 1147, 1238, 1238, 1246, 1267]}, "(0, ζ, 0)": {"ζ = 0": [0, 0, 0, 56, 59, 61, 71, 73, 92, 97, 117, 123, 132, 135, 146, 147, 168, "…", 1158, 1175, 1233, 1249, 1274], "ζ = 1/4*": [48, 62, 69, 81, 86, 90, 92, 92, 110, 111, 124, 128, 130, 132, 141, "…", 1153, 1204, 1234, 1250, 1265], "ζ = 1/2": [78, 78, 88, 88, 96, 96, 115, 115, 125, 125, 126, 126, 133, 133, 147, 147, 167, 167, 179, 179, 185, 185, 189, 189, 206, 206, 209, 209, 216, 216, "…", 1139, 1139, 1141, 1141, 1148, 1148, 1229, 1229, 1257, 1257]}, "(0, 0, ζ)": {"ζ = 0": [0, 0, 0, 55, 59, 61, 71, 73, 92, 97, 117, 123, 131, 135, 146, 147, 165, "…", 1158, 1171, 1175, 1257, 1266], "ζ = 1/4*": [19, 21, 36, 51, 52, 73, 73, 84, 90, 96, 112, 123, 125, 131, 146, "…", 1157, 1172, 1175, 1259, 1265], "ζ = 1/2": [35, 35, 41, 41, 70, 70, 85, 85, 92, 92, 114, 114, 122, 122, 147, 147, 165, 165, 175, 175, 180, 180, 184, 184, 188, 188, 201, 201, 208, 208, "…", 1141, 1141, 1145, 1145, 1154, 1154, 1174, 1174, 1262, 1262]}}, "density_of_states": {"bin_width_cm-1": 100, "percent_of_modes": [6, 15, 15, 13, 10, 8, 7, 3, 0, 3, 7, 10, 3]}, "mean_frequency_cm-1": 525, "mean_frequency_by_element_cm-1": {"Sn": 213, "P": 658, "O": 532}, "debye_temperature_of_the_mean_frequency_K": 1008, "widest_gap_cm-1": 236, "branch_groups": [{"branches": 64, "range_cm-1": [0, 432], "kinetic_energy_percent": {"O": 71, "Sn": 18, "P": 12}}, {"branches": 8, "range_cm-1": [451, 540], "kinetic_energy_percent": {"O": 77, "P": 22}}, {"branches": 16, "range_cm-1": [562, 648], "kinetic_energy_percent": {"O": 68, "P": 28}}, {"branches": 4, "range_cm-1": [712, 732], "kinetic_energy_percent": {"P": 64, "O": 36}}, {"branches": 24, "range_cm-1": [968, 1158], "kinetic_energy_percent": {"O": 73, "P": 26}}, {"branches": 4, "range_cm-1": [1171, 1274], "kinetic_energy_percent": {"O": 64, "P": 36}}], "zero_point_energy_meV_per_atom": 97.7, "vibrational_free_energy_meV_per_atom": {"50 K": 98, "100 K": 96, "200 K": 89, "298 K": 76, "600 K": 6, "1000 K": -137}, "vibrational_entropy_J_per_K_mol_atoms": {"50 K": 1.0, "100 K": 3.8, "200 K": 10.0, "298 K": 15.5, "600 K": 28.4, "1000 K": 39.9}, "isochoric_heat_capacity_J_per_K_mol_atoms": {"50 K": 2.2, "100 K": 6.1, "200 K": 11.9, "298 K": 15.6, "600 K": 21.1, "1000 K": 23.3}, "isochoric_specific_heat_at_298_K_J_per_g_K": 0.534, "mean_on_site_force_constant_N_per_m": {"Sn": 465, "P": 1040, "O": 388}, "rms_displacement_along_one_axis_at_298_K_Å": {"Sn": 0.069, "P": 0.071, "O": 0.101}, "rms_displacement_along_one_axis_at_0_K_Å": {"Sn": 0.032, "P": 0.039, "O": 0.059}, "rms_displacement_by_axis_at_298_K_Å": {"Sn": {"a": 0.067, "b": 0.067, "c": 0.073}, "P": {"a": 0.074, "b": 0.071, "c": 0.068}, "O": {"a": 0.101, "b": 0.099, "c": 0.101}}}, "structure": {"cell": {"a": 8.698, "b": 5.074, "c": 13.637, "beta": 114.6}, "sites": [["Sn", "4e", 0.2359, 0.2458, 0.4773], ["P", "4e", 0.1803, 0.742, 0.1196], ["P", "4e", 0.34, 0.7465, 0.3628], ["O", "4e", 0.011, 0.6676, 0.6149], ["O", "4e", 0.1747, 0.0452, 0.586], ["O", "4e", 0.2157, 0.57, 0.8808], ["O", "4e", 0.2538, 0.5848, 0.5598], ["O", "4e", 0.3082, 0.0418, 0.8776], ["O", "4e", 0.3135, 0.7288, 0.7409], ["O", "4e", 0.4797, 0.1645, 0.5752]], "relaxed_in": "r²SCAN", "starting_structure": "a calculated one from the Materials Project"}, "ground_state": {"method": "r²SCAN", "program": "dft", "energy_above_hull_meV_per_atom": 0, "magnetic_order": "none"}, "notes_on_the_results": {"notes": ["For the interpolation, each force constant, apart from the dipoles' part, which is summed by Ewald's method, is shared among its pair's periodic images, with weights that fall as the seventh power of their distance, and the shares are then adjusted to meet Born and Huang's conditions of rotational invariance and zero stress. That leaves the modes at the superlattice's own wavevectors as they were calculated.", "Calculated apart, the lowest mode is 23 cm⁻¹ at q = (0, 1/8, 0), where the interpolation gives 23.", "The zone's boundary is listed only where a wave doubles the cell. The softest mode there has 47% of its kinetic energy on O, 35% on Sn and 18% on P. O moves furthest.", "The dispersion's lines are in the reciprocal axes of the conventional cell, and run from Γ up to the wave that doubles the primitive cell. A point with * is interpolated, which is least sure for the lowest branches, and can make a real mode imaginary, or an imaginary one real. At ζ = 0 the longitudinal modes have their shift for that direction. Only the lowest and the highest modes are listed, and … stands for the rest."]}, "run_times": {"this_property": ["r²SCAN single point, 302 runs: from 9 s (40 atoms, 32 k-points) to 7.6 min (320 atoms, 6 k-points) on 16 vCPUs, summing to 5.0 h.", "r²SCAN DFPT permittivity and Born charges with their ground state (40 atoms, 18 k-points, further k-points of its own for the field's response): 69 s on 16 vCPUs (Intel Xeon).", "phonopy, phonon spectrum and thermal properties from given force constants (40 atoms): 33 s on 4 vCPUs (Intel Xeon).", "phonopy, phonon spectrum and thermal properties from given force constants (40 atoms): 2.3 min on 1 vCPU (Intel Xeon).", "phonopy, phonon density of states from given force constants (40 atoms): 30 s on 1 vCPU (Intel Xeon).", "phonopy, phonon dispersion from given force constants (40 atoms): 3 s on 1 vCPU (Intel Xeon).", "Together these used 80 vCPU-hours."]}}